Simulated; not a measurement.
{"formula": "DyPt3B", "space_group": "P4mm", "property": "Bader charges", "method": {"name": "r²SCAN, with Bader's analysis of the density", "program": "our DFT code", "known_error": "In our tests on ten compounds of lanthanides with 4f in the core, our DFT code's charge on the lanthanide was 0.03 to 0.08 e higher than VASP's, and no other element's differed by more."}, "notes": ["Sites are numbered by element in the order of the structure's list, and are given only where an element's atoms differ by 0.05 e or more.", "A Bader charge is not an oxidation state: in a salt it's usually smaller, and in an alloy it also counts how the atoms share the space.", "Our own script averages the atoms' charges, and gives any maximum of the density on a bond between two like atoms of a non-metal or metalloid to those atoms.", "Electrons between the atoms, as in an electride, count as an atom's unless the density has a maximum there.", "The values leave out spin–orbit coupling.", "The remaining notes are on the crystal's structure and ground state.", "Dy is calculated as trivalent, with its 4f electrons held in the core, so their moment and levels are left out. Its PAW file is pslibrary's, regenerated with an added f projector that was set by agreement with VASP.", "The ground state's values with spin–orbit coupling are our DFT code's without it, plus the changes that VASP finds in r²SCAN, since our DFT code can't add it with our PAW files that hold 4f electrons in the core."], "structure": {"cell": {"a": 3.952, "c": 5.041}, "sites": [["Dy", "1a", 0, 0, 0], ["Pt", "1b", 0.5, 0.5, 0.1229], ["Pt", "2c", 0.5, 0, 0.5233], ["B", "1b", 0.5, 0.5, 0.716]], "relaxed_in": "r²SCAN", "starting_structure": "a calculated one from the Open Quantum Materials Database"}, "values": {"mean_charges_e": {"Dy": 1.82, "Pt": -0.73, "B": 0.38}, "charges_of_unlike_sites_e": {"Pt1": -1.01, "Pt2": -0.6}, "mean_basin_volumes_Å3": {"Dy": 14.4, "Pt": 19.3, "B": 6.5}}, "ground_state": {"method": "r²SCAN", "program": "our DFT code", "energy_above_hull_meV_per_atom": 0, "magnetic_order_without_4f_moments": "none"}, "run_times": {"this_property": ["Our DFT code, r²SCAN single point with Bader charges (5 atoms, 1,134 k-points): 22 s on 4 vCPUs (AMD EPYC)."]}}